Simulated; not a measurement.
{"fragment": "H", "formula": "H", "face": "CoSi₂(111)", "about": "Part of a network of reactions for the thermal atomic layer deposition of CoSi2 on itself. The slab was cut from the crystal at rev-vdW-DF2's lattice (a = 5.349 Å), and is 10.7 Å thick, with its lowest 50% of atoms held and Si outermost. In rev-vdW-DF2 it had the lowest surface energy of 18 endings of 9 low-index faces that aren't polar, each in its smallest cell, at chemical potentials midway between those of the film's equilibria with its two neighbouring solids. In rev-vdW-DF2's tests of this slab with Cl, CO and an adatom, a finer k-mesh than the energies' moved an energy of adsorption by up to 0.02 eV (1.6%), a wider cell (where the site was the same) by 0.01 eV (1.2%), and more held layers by 0.09 eV (7.5%), where the percentages are of those energies' mean size.", "method": "Plane-wave PAW DFT. rev-vdW-DF2 made the structures and vibrations, from starts that learned potentials proposed, and r²SCAN+rVV10, optB88-vdW and RPBE are single points on those structures. optB88-vdW is close kin to rev-vdW-DF2, so their agreement shows little, and RPBE has no dispersion, so it binds large fragments too weakly. A star marks what is adsorbed. Each fragment is alone in its cell on a clean face, where a film that grows is crowded and rough. Energies are electronic, with no zero-point energy unless they say so. The slab is Co36Si72, with its lowest 54 atoms held, in a cell of 1.12 nm² by 25 Å, with a dipole correction. Its k-mesh is 2×2 shifted for structures and 3×3 shifted for energies, which are extrapolated from a Gaussian smearing of 0.2 eV. Each energy had a search for lower electronic states. rev-vdW-DF2's also tested for a magnet, and the other methods have spin only where it found one. Free molecules and solids were relaxed in rev-vdW-DF2 too, in cells and meshes of their own, and each method has one cutoff for them and the slab. Atoms count as bonded within 1.22 times the sum of their covalent radii plus 0.1 Å, and hollows of different stacking aren't told apart. Wavenumbers are with the slab held still, so by the reduced mass the stretch of a bond to one of its atoms is too low, by up to about half where that atom is much the lighter.", "search": "The learned potential PET-MAD relaxed 32 starts, which were made by docking it at random sites. Another learned potential relaxed 48 more starts. DFT relaxed 3 of the proposed structures.", "known_errors": ["Against 9 binding energies of H, O and small molecules on Ru, Rh and Ir, derived from measurements, the mean absolute error was 0.33 eV (29% of the mean size) in rev-vdW-DF2, 0.49 (43%) in r²SCAN+rVV10, 0.33 (29%) in optB88-vdW and 0.29 (25%) in RPBE. In rev-vdW-DF2, all of them were too strong. RPBE's error is mostly that of NH₃ and two alkanes, which it binds too weakly or not at all. In rev-vdW-DF2, 7 differences between them of over 0.2 eV (0.61 on average) were 25% off, and 100% had the right sign. So rev-vdW-DF2 missed our pass mark (0.2 eV and 25%, with differences under 50% off and 85% right in sign). Trends between faces are barely tested. No measured case had a halogen, a precursor or a large ligand, or was on Mo or a compound.", "A random 75 early fragments were searched again, about three times as hard and from another seed. In rev-vdW-DF2 that found a state over 0.1 eV lower (3% of a mean formation energy) in 6 of them, by at most 0.8 eV. The larger ones among them had had about 50 to 65 starts on PET-MAD, where later ones have 112."], "formation_energy_eV": {"reaction": "0.5 H2(g) → H*", "rev-vdW-DF2": -0.35, "r²SCAN+rVV10": -0.5, "optB88-vdW": -0.31, "RPBE": -0.27, "range": "0.23 eV, 64% of their mean size (0.19 eV without RPBE)", "signs": "agree"}, "in_rev-vdW-DF2": {"bonded": "H to 1 Co and 1 Si", "bonds_to_the_slab_Å": {"H1–Co(s)": [1.61], "H1–Si(s)": [1.73]}, "bader_charge_e": -0.4, "work_function_eV": {"clean": 5.15, "with_it": 5.08}, "d_band_centre_of_the_bonded_atoms_when_clean_eV": -1.26, "largest_move_of_a_slab_atom_Å": 0.11, "wavenumbers_cm-1": "466 868 1497", "poses_and_their_eV_above_it_on_the_structures_mesh": [["H to 1 Co and 1 Si", 0.0], ["H to 1 Si", 0.32]], "structure_Å": "H1 0.00 0.00 0.87; Co(s) -0.63 0.36 -0.57; Si(s) 1.31 -0.75 0.01"}, "run_times": ["a search for a fragment's poses with the learned potential PET-MAD (109 atoms): 80 s on 16 vCPUs (Intel Xeon).", "relaxations with a learned potential, and not DFT (109 atoms): 4 s on one shared H100.", "rev-vdW-DF2 relaxation of a slab, 4 runs (108 to 109 atoms): 32 to 87 s each on 16 vCPUs (AMD EPYC).", "rev-vdW-DF2 single point on a slab, with a search for lower electronic states, 3 runs (108 to 109 atoms): 21 to 331 s each on 16 vCPUs (AMD EPYC).", "r²SCAN+rVV10 single point on a slab, with a search for lower electronic states, 2 runs (108 to 109 atoms): 135 to 198 s each on 16 vCPUs (AMD EPYC).", "optB88-vdW single point on a slab, with a search for lower electronic states, 2 runs (108 to 109 atoms): 38 to 58 s each on 16 vCPUs (AMD EPYC).", "RPBE single point on a slab, with a search for lower electronic states, 2 runs (108 to 109 atoms): 31 to 37 s each on 16 vCPUs (AMD EPYC).", "rev-vdW-DF2 force constants of an adsorbate by finite differences in the DFT code (109 atoms): 95 s on 16 vCPUs (AMD EPYC)."]}